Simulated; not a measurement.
{"formula": "La3SbO3", "space_group": "C2/m", "property": "lattice thermal conductivity", "of": {"temperature_K": 300}, "method": {"name": "the phonons' Boltzmann equation with three-phonon, four-phonon and isotope scattering, and wave-like tunnelling between branches, on forces from r²SCAN", "program": "The DFT code, phono3py 4.13 and FourPhonon 1.3, with our own scripts for the force constants", "known_error": "In our test of r²SCAN near 300 K on 44 crystals that are bonded in three dimensions, it lay typically 13% above single crystals' measured values and 50% above polycrystals', and one in ten was off by a factor of 2."}, "notes": ["The conductivity is a mean over directions, for the perfect lattice as it is at 0 K, whether or not that survives to this temperature.", "The force constants were fitted to the forces in 100 randomly displaced supercells, with Born charges found by perturbation theory with r²SCAN.", "The strongest bonds set the cubic forces' share, which says little of a loosely held atom.", "The carriers' medians are weighted by the heat that each mode carries, and that of the free path needn't be the product of the other two. These medians follow whichever modes still carry the heat, so more scattering can raise them.", "The carriers' speed along a direction is only its part that way, and the figures that name no direction are of the mean.", "Branches are counted from the lowest at each wavevector.", "The phonons' mesh has 650 wavevectors, and a listed mode's share of the heat is that of all its equivalent wavevectors together. The modes nearest Γ also stand for the longer waves that the mesh misses, so their shares, and those of the lowest frequencies, depend on the mesh.", "Tunnelling between branches is in the conductivity, and is left out of the shares of the heat and of the medians.", "The grains' walls are taken to scatter every phonon. The values by axis within one grain have the bulk crystal's tunnelling.", "An element's sites are numbered in the order in which the structure lists them.", "Wavevectors q are in the reciprocal axes of the conventional cell.", "The values leave out spin–orbit coupling."], "values": {"conductivity_W_per_m_K": 2.6, "conductivity_by_axis_W_per_m_K": {"a": 2.1, "b": 3.8, "c": 1.8}, "isotopically_pure_conductivity_W_per_m_K": 2.6, "conductivity_in_100_nm_grains_W_per_m_K": 1.9, "conductivity_by_axis_within_one_100_nm_grain_W_per_m_K": {"a": 1.4, "b": 2.8, "c": 1.3}, "frequency_below_which_heat_is_carried_in_100_nm_grains_cm-1": {"50%": 58, "90%": 150}, "percent_of_heat_by_the_lowest_three_branches_in_100_nm_grains": 52, "lattice_thermal_diffusivity_mm2_per_s": 1.5, "isochoric_heat_capacity_MJ_per_m3_K": 1.68, "heat_carriers": {"median_free_path_nm": 26, "median_speed_km_per_s": 2.2, "median_lifetime_ps": 11, "percent_of_heat_capacity_that_carries_half_the_heat": 1.0}, "heat_carriers_along_the_best_direction": {"median_speed_km_per_s": 1.7, "median_lifetime_ps": 9.1, "percent_of_heat_capacity_that_carries_half_the_heat": 0.98}, "heat_carriers_along_the_worst_direction": {"median_speed_km_per_s": 1.5, "median_lifetime_ps": 12, "percent_of_heat_capacity_that_carries_half_the_heat": 0.46}, "frequency_below_which_heat_is_carried_cm-1": {"50%": 46, "90%": 120}, "percent_of_heat_by_frequency_cm-1": {"0 to 20": 13, "20 to 40": 28, "40 to 60": 24, "60 to 80": 13, "80 to 100": 9, "100 to 120": 4, "120 to 140": 2, "140 to 160": 2, "160 to 180": 1, "over 180": 5}, "percent_of_heat_by_branch": {"1": 21, "2": 20, "3": 22, "4": 7, "5": 4, "6": 5, "7 to 42": 22}, "modes_that_carry_the_most_heat": [{"branch": 3, "at": "q = (0, 1/13, 0)", "equivalent_wavevectors": 2, "frequency_cm-1": 31, "speed_km_per_s": 4.9, "lifetime_ps": 40, "percent_of_heat": 3.5}, {"branch": 3, "at": "q = (1/5, 1/13, 0)", "equivalent_wavevectors": 4, "frequency_cm-1": 39, "speed_km_per_s": 4.6, "lifetime_ps": 22, "percent_of_heat": 2.6}, {"branch": 3, "at": "q = (1/5, 0, −1/5)", "equivalent_wavevectors": 2, "frequency_cm-1": 27, "speed_km_per_s": 4.4, "lifetime_ps": 42, "percent_of_heat": 2.5}, {"branch": 1, "at": "q = (1/5, 1/13, −1/5)", "equivalent_wavevectors": 4, "frequency_cm-1": 20, "speed_km_per_s": 2.3, "lifetime_ps": 79, "percent_of_heat": 2.3}, {"branch": 3, "at": "q = (1/5, 1/13, −1/5)", "equivalent_wavevectors": 4, "frequency_cm-1": 40, "speed_km_per_s": 4.5, "lifetime_ps": 18, "percent_of_heat": 2.1}, {"branch": 3, "at": "q = (1/5, 0, 0)", "equivalent_wavevectors": 2, "frequency_cm-1": 25, "speed_km_per_s": 4.4, "lifetime_ps": 33, "percent_of_heat": 1.8}, {"branch": 3, "at": "q = (0, 1/13, 1/5)", "equivalent_wavevectors": 4, "frequency_cm-1": 41, "speed_km_per_s": 4.3, "lifetime_ps": 17, "percent_of_heat": 1.8}, {"branch": 1, "at": "q = (1/5, 0, 0)", "equivalent_wavevectors": 2, "frequency_cm-1": 12, "speed_km_per_s": 2.2, "lifetime_ps": 120, "percent_of_heat": 1.6}], "heat_capacity_weighted_anharmonic_linewidth_percent_of_frequency": 3.2, "cubic_forces_at_classical_thermal_displacements_percent_of_harmonic": 16, "four_phonon_percent_of_heat_carrying_phonons_scattering": 7, "tunnelling_percent_of_conductivity": 9}, "structure": {"cell": {"a": 13.893, "b": 4.123, "c": 12.379, "beta": 118.66}, "sites": [["La", "4i", 0.1192, 0, 0.4442], ["La", "4i", 0.1279, 0, 0.8989], ["La", "4i", 0.3462, 0, 0.7933], ["Sb", "4i", 0.377, 0, 0.317], ["O", "4i", 0.064, 0, 0.2024], ["O", "4i", 0.3104, 0, 0.589], ["O", "4i", 0.3392, 0, 0.9883]], "relaxed_in": "r²SCAN", "starting_structure": "a measured one from the Crystallography Open Database"}, "ground_state": {"method": "r²SCAN", "program": "dft", "energy_above_hull_meV_per_atom": 0, "magnetic_order": "none"}, "notes_on_the_results": {"notes": ["The conductivity would be 7% higher without four-phonon scattering, and 1% lower in the relaxation-time approximation.", "Our own correction for the longest sound waves, which phono3py's mesh samples poorly, gives 12% of the conductivity.", "Tunnelling isn't calculated again for the mean values without four-phonon scattering, with one isotope of each element and in grains, but is held at 0.22 W/(m K).", "By the fitted force constants, the lowest optical mode at Γ is 48 cm⁻¹, moving the atoms mostly along a, with 75% of its kinetic energy on La (42% on La3 and 29% on La2) and 22% on Sb; and the lowest mode of the waves that double the cell, at q = (0, 0, 1/2), is 32 cm⁻¹, moving the atoms mostly along a, with 65% of its kinetic energy on La (32% on La1 and 24% on La3) and 28% on Sb. Under 40 cm⁻¹ the fit can be off by tens of cm⁻¹, and can hide a weak instability.", "A separate calculation of its harmonic spectrum, by frozen waves, found no imaginary mode at its own wavevectors.", "The remaining notes are on the crystal's structure and ground state.", "At its size, the gap in r²SCAN is typically 20 to 40% too narrow, by our tests, and can be under half the real one."]}, "run_times": {"this_property": ["Drawing of randomly displaced supercells: 1 s on 4 vCPUs (Intel Xeon).", "r²SCAN single point, 104 runs: from 12 s (42 atoms, 2×2×2 k-mesh) to 64 s (70 atoms, 16 k-points) on 16 vCPUs, summing to 44 min.", "r²SCAN DFPT permittivity and Born charges with their ground state (14 atoms, 80 k-points, 405-point k-mesh for the density and further k-points of its own for the field's response): 2.8 min on 16 vCPUs (AMD EPYC).", "phono3py and FourPhonon, phonon Boltzmann transport with three-phonon scattering and randomly sampled four-phonon processes, after a fit of force constants to given forces (14 atoms, 650 three-phonon q-points): 6.8 min on 16 vCPUs (AMD EPYC).", "Together these used 14 vCPU-hours."]}}